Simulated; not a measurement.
{"formula": "NaAuC2", "space_group": "P4/mmm", "property": "band gap under pressure", "method": {"name": "r²SCAN, from cells of slightly less and more volume with the shape and atoms relaxed, at 0 K", "program": "dft", "known_error": "In our tests of r²SCAN on nine mostly stiff crystals without moments, the gap's dE/d ln V was on average 1.0 eV from the measured one and its dE/dP 7 meV per GPa, though a soft crystal's error per GPa can be many times that."}, "notes": ["The slopes leave out spin–orbit coupling, which can change them.", "The remaining notes are on the crystal's structure and ground state.", "In an intermetallic compound, boride, carbide or silicide of a transition metal, the gap in r²SCAN can be too wide as well as too narrow.", "With spin–orbit coupling a gap in r²SCAN is usually too narrow, so it needn't be nearer the real one than the gap without."], "structure": {"cell": {"a": 3.729, "c": 5.201}, "sites": [["Na", "1a", 0, 0, 0], ["Au", "1d", 0.5, 0.5, 0.5], ["C", "2h", 0.5, 0.5, 0.119]], "relaxed_in": "r²SCAN", "starting_structure": "a calculated one from the Materials Project"}, "values": {"gap_slope_with_pressure_meV_per_GPa": -204, "gap_slope_with_log_volume_eV": 5.71, "least_direct_gap_slope_with_log_volume_eV": 2.47, "hydrostatic_bulk_modulus_GPa": 28.0}, "ground_state": {"method": "r²SCAN", "program": "dft", "energy_above_hull_meV_per_atom": 367, "band_gap_eV": 1.3, "band_gap_with_spin_orbit_eV": 1.18, "magnetic_order": "none"}, "notes_on_the_results": {"notes": ["With 2% less and more volume (steps of 0.02 in ln V), and the shape and atoms relaxed, the pressure changes by +0.59 and −0.53 GPa, which is a bulk modulus of 28.0 GPa. Each 1% of volume changes a by 0.48% and c by 0.04%.", "The r²SCAN gap changes by −116 meV when squeezed and by +112 meV when stretched, so dE/d ln V is 5.71 eV and dE/dP is −204.0 meV per GPa.", "The least direct gap changes by −50 meV when squeezed and by +49 meV when stretched, so its dE/d ln V is 2.47 eV and its dE/dP is −88.1 meV per GPa."]}, "run_times": {"this_property": ["r²SCAN relaxation in a fixed cell, 5 runs (4 atoms, 490 k-points): from 7 s (1 step) to 12 s (4 steps) on 4 vCPUs (Intel Xeon), summing to 45 s.", "r²SCAN single point with band energies, 3 runs (4 atoms, 108 k-points, bands at 41 k-points): 5 s each on 4 vCPUs (Intel Xeon), summing to 15 s.", "Together these used 4.0 vCPU-minutes."]}}